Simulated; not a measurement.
{"material": "amorphous Nb₅₀La₂₇Al₂₃ oxide", "nominal_atomic_percent": {"Al": 7.67, "La": 9.0, "Nb": 16.67, "O": 66.67}, "how_its_cells_were_made": "The learned potential PET-MAD-S 1.6 cooled 6 melts of about 101 atoms (starting temperature 3600 to 4200 K) at 80 to 92 K/ps, with its pressure corrected to DFT's, to 45% of their starting temperature, and then to 300 K in a few ps. VASP, in r²SCAN+rVV10 without spin, then relaxed each glass's atoms and volume at 0 K. Springs kept the hot anions from pairing. So fast a quench leaves more disorder than a real glass has, and the composition may really crystallise or unmix.", "cell": "Number 2 of 6. One cell's values scatter about the glass's.", "atoms_in_the_cell": {"Al": 8, "La": 9, "Nb": 17, "O": 68}, "structure": {"method": "A learned potential's quench, last relaxed in r²SCAN+rVV10 by our DFT code.", "cubic_cell_side_angstrom": 11.299, "positions_angstrom": {"Al": [[7.32, 8.1, 3.65], [0.99, 9.93, 9.34], [9.96, 7.57, 2.39], [9.56, 4.74, 1.5], [2.7, 8.98, 3.77], [5.59, 5.44, 3.45], [3.13, 6.26, 1.96], [0.56, 3.89, 5.92]], "La": [[2.11, 2.07, 8.69], [3.55, 0.99, 4.75], [8.58, 1.88, 10.66], [5.89, 0.87, 7.71], [8.93, 5.42, 4.67], [6.61, 6.8, 0.18], [10.6, 11.09, 2.94], [4.6, 2.39, 1.49], [10.77, 6.99, 7.93]], "Nb": [[5.24, 9.74, 1.58], [1.04, 6.55, 4.65], [0.77, 10.3, 6.03], [7.4, 2.45, 3.18], [4.19, 9.86, 9.61], [1.23, 3.4, 2.5], [6.78, 6.25, 7.76], [7.66, 9.37, 8.81], [3.85, 4.35, 6.39], [1.05, 7.63, 11.13], [9.53, 9.81, 11.21], [2.94, 5.68, 9.37], [0.83, 0.97, 0.26], [5.67, 4.04, 9.63], [5.17, 9.08, 6.07], [10.97, 4.37, 10.3], [9.15, 1.7, 5.76]], "O": [[9.87, 0.29, 0.57], [4.79, 10.98, 6.08], [0.25, 7.85, 1.44], [5.73, 1.54, 3.56], [9.04, 7.97, 3.88], [4.35, 2.48, 6.45], [6.75, 8.67, 2.04], [0.8, 0.29, 9.68], [3.52, 8.71, 5.27], [6.92, 6.42, 3.98], [0.5, 3.62, 4.15], [5.99, 10.47, 9.58], [0.75, 8.13, 5.55], [10.61, 2.71, 6.35], [1.86, 0.36, 6.53], [7.16, 5.26, 9.52], [0.62, 9.45, 7.73], [8.92, 3.86, 2.85], [7.99, 3.1, 5.2], [8.23, 1.09, 7.18], [6.2, 3.95, 2.79], [6.8, 9.86, 7.23], [9.17, 4.15, 11.18], [2.3, 7.35, 3.18], [8.41, 6.1, 6.95], [11.0, 6.39, 10.56], [6.52, 2.38, 9.44], [5.53, 4.07, 0.15], [2.57, 6.64, 0.32], [1.46, 10.22, 4.16], [0.04, 4.43, 1.29], [10.95, 6.29, 3.42], [3.66, 0.27, 9.05], [2.3, 9.24, 10.29], [11.02, 9.06, 10.25], [1.63, 4.38, 10.0], [4.73, 4.85, 4.86], [9.58, 9.31, 1.75], [5.68, 4.68, 7.49], [6.28, 9.14, 4.59], [7.48, 1.92, 1.42], [4.78, 8.78, 0.05], [0.17, 1.84, 1.93], [8.07, 8.7, 10.88], [8.78, 1.06, 3.91], [9.15, 8.6, 8.1], [6.67, 7.7, 9.08], [4.66, 6.04, 9.96], [3.81, 9.87, 2.77], [10.52, 11.2, 5.55], [10.47, 4.65, 8.6], [11.05, 2.44, 10.39], [1.63, 7.04, 9.14], [4.84, 6.39, 2.16], [2.67, 2.13, 2.92], [5.77, 7.29, 6.59], [3.25, 5.79, 7.54], [8.67, 10.85, 9.74], [11.14, 5.54, 5.99], [2.68, 4.59, 2.14], [3.87, 3.69, 9.01], [8.93, 6.39, 1.55], [5.38, 0.12, 0.97], [2.3, 5.29, 5.15], [4.21, 9.0, 8.04], [2.0, 3.44, 6.78], [2.44, 1.85, 0.1], [1.01, 10.72, 1.17]]}}, "density": {"method": "The volume that VASP's r²SCAN+rVV10 gave after the learned potential's quench.", "known_error": "It was 4% from the measured density (root mean square) in 45 oxide glasses and dense films.", "g_per_cm3": 4.76}, "thermal_conductivity": {"method": "Calculated by the harmonic theory of Allen and Feldman, in r²SCAN+rVV10 without spin, by our plane-wave PAW DFT code. That relaxed the cell's atoms again at its volume, to 0.003 eV/Å, and found its force constants by perturbation theory, at 500 eV and Γ. They were interpolated to 4×4×4 wavevectors, with the long-ranged forces of the Born charges. A mode's diffusivity sums its couplings to the others by the heat flux, and we gave that sum's delta function a Gaussian's standard deviation of 1.1 meV, which is four spacings of the lower half of the modes. The modes have Bose–Einstein statistics, and the structure is frozen at every temperature. Anharmonicity, the long free paths of sound waves, any electrons' heat and a film's interfaces are left out.", "known_error": "It usually reads low, and it failed its check on films. For about 55 bulk oxide glasses at room temperature, it gave a median 0.8 of the measured value, and 0.65 to 1.1 for eight in ten. About a quarter of those were measured as diffusivities, which we multiplied by our own heat capacities. For 19 oxide and nitride films the median was 0.8 too, but that range was 0.5 to 1.6, and it predicted the changes between one laboratory's films no better than assuming none. In–Zn and In–Ga–Zn oxides read 0.45 to 0.75, and no oxide of Hf or Zr could be checked. Other temperatures are nearly unchecked, and the cold values can be much lower still, as Si₃N₄'s was at 100 K.", "at_300_k_w_per_m_k": 0.738, "along_x_y_and_z_at_300_k_w_per_m_k": [0.763, 0.723, 0.727], "by_temperature_w_per_m_k": {"100 K": 0.384, "150 K": 0.518, "200 K": 0.614, "250 K": 0.685, "300 K": 0.738, "400 K": 0.807, "500 K": 0.847, "600 K": 0.871}}, "dielectric_response": {"method": "Perturbation theory in r²SCAN+rVV10 by our DFT code, on a shifted 2×2×2 mesh, with the ions' part from the harmonic modes at Γ. One soft mode can dominate that part in a cell.", "known_error": "These weren't themselves checked against measurements. In 356 oxide cells both constants were a median 2% above those of a method in VASP, whose static constant erred by about 25% against measured oxides. That one was 1.6 to 1.8 times too high for five of nine films with much La or Zr, and only 0.4 to 0.6 of the four highest measured constants, those of Nb₂O₅, SrTa₂O₆, LaLuO₃ and a bismuth borate.", "electronic_dielectric_constant": 3.99, "static_dielectric_constant": 18.4, "mean_born_charges_e": {"Al": 3.12, "La": 4.41, "Nb": 5.4, "O": -2.3}}, "run_times": ["r²SCAN+rVV10 relaxation, perturbation theory with a field and Allen–Feldman sums in our DFT code (102 atoms): 528 s on 16 vCPUs (AMD EPYC)."]}